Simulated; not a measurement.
{"material": "amorphous Al₀.₉Mg₀.₁O₀.₈₈N₀.₃₈ on GaN", "family": "amorphous insulators on GaN and silicon carbide", "design": {"channel": "GaN", "host": "Al", "guest": "Mg", "share": 0.1, "nitrogen": 0.3}, "what": "one periodic stack of amorphous Al₀.₉Mg₀.₁O₀.₈₈N₀.₃₈ and GaN(0001), with two interfaces", "formula": "Al55Ga120Mg6H18N145O60", "method": "Quenched from the melt with the learned potential PET-MAD, and partly relaxed in r²SCAN with the channel's inner planes held. The barriers use this stack's line-up, HSE06 edges for the channel, and dielectric-dependent PBE0 edges for the vibrating glass. The channel is two mirrored halves, whose backs are capped with hydrogen and face each other across a gap.", "check_against_measurements": {"summary": "Barriers for holes were compared with 18 photoemission values from three groups, mostly of simple oxides on GaN. A change of insulator within one group's values was 0.63 eV off, against 1.03 eV for predicting no change, but among the metal oxides alone it was hardly better than predicting no change. Barriers for electrons failed the same check (1.6 eV off, no better than no change), and oxynitrides, the interface's own dipole and the other properties are unchecked.", "properties": {"barrier for holes": {"bar": "missed, with an error in a change of 0.63 eV, where 0.5 was allowed and predicting no change gives 1.03", "least_change_taken_as_resolved": "0.65 eV"}}, "failed": {"barrier for electrons": "an error in a change of 1.63 eV, against a bar of 0.50 and 1.60 for predicting no change"}}, "known_limit": "Against 12 measured cases on GaN and SiC, ten of this method's conduction edges were within about 0.8 eV, as often high as low. MgO's was about 3 eV too low, and that of an oxide of Al and Ti 1.5 eV too high. So a change in the barrier for electrons between insulators was no better than predicting none.", "caveats": ["By our own rule, a cell is partly crystallised if its cations' strongest Bragg peak is over half a perfect crystal's. Glassy ones have 0.15 to 0.4 of it, and some lie between.", "The hybrid's gaps of these glasses can miss those of real films by about 2 eV either way. Silica's is 9.9 eV against a measured 8.9 (Afanas'ev and Stesmans, 2000), and MgO's barriers on GaN are 2.3 eV for holes and 0.1 for electrons, against a measured 1.2 and 2.8 (Supardan and colleagues, 2019)."], "against_photoemission": "This very pair wasn't compared. In the check's Al₂O₃ on GaN, the insulator's conduction edge over the channel's valence edge is 0.13 eV above the median of 3 series of measurements (whose values span 0.8 eV), and the barrier for holes is within 0.1 eV of the median of 2 series of measurements (whose values span 0.8 eV). Nitrogen moves the valence edge, and this design may miss by another amount.", "quench_ps": 13.8, "partly_crystallised": false, "strongest_bragg_peak_of_the_cations": 0.171, "barriers_ev": {"electrons": 2.073, "holes": 0.278}, "r2scan_gap_at_one_k_point_ev": 0.871, "largest_force_left_ev_angstrom": 0.065, "structure_from_learned_potential": {"lattice_angstrom": [[9.567, 5.524, 0.0], [-9.567, 5.524, 0.0], [0.0, 0.0, 47.218]], "sites_fractional": [["Ga", 0.0008, 0.5012, 0.5928], ["Ga", 0.1711, 0.8328, 0.5962], ["Ga", 0.9833, 0.9741, 0.5934], ["Ga", 0.1617, 0.3282, 0.5933], ["Ga", 0.3334, 0.6574, 0.5955], ["Ga", 0.3318, 0.1663, 0.5922], ["Ga", 0.5175, 0.4991, 0.5948], ["Ga", 0.6612, 0.8275, 0.5933], ["Ga", 0.5049, 0.9987, 0.5965], ["Ga", 0.6666, 0.3272, 0.5918], ["Ga", 0.835, 0.6733, 0.5937], ["Ga", 0.8336, 0.1656, 0.595], ["N", 0.1703, 0.6661, 0.581], ["N", 0.3368, 0.9988, 0.5822], ["N", 0.1554, 0.1546, 0.5824], ["N", 0.339, 0.4924, 0.582], ["N", 0.4952, 0.8295, 0.5811], ["N", 0.5005, 0.3282, 0.579], ["N", 0.6678, 0.6683, 0.5785], ["N", 0.8302, 0.9968, 0.5819], ["N", 0.6676, 0.1593, 0.5797], ["N", 0.8332, 0.5025, 0.5815], ["N", 0.0098, 0.8295, 0.5791], ["N", 0.9961, 0.3315, 0.5799], ["Ga", 0.1678, 0.6674, 0.5396], ["Ga", 0.334, 0.9989, 0.54], ["Ga", 0.1651, 0.165, 0.5395], ["Ga", 0.3351, 0.4998, 0.54], ["Ga", 0.4989, 0.8331, 0.5397], ["Ga", 0.5002, 0.3336, 0.5384], ["Ga", 0.6663, 0.6666, 0.5384], ["Ga", 0.8327, 0.9999, 0.5394], ["Ga", 0.6663, 0.1647, 0.5389], ["Ga", 0.8335, 0.501, 0.5393], ["Ga", 0.0019, 0.8329, 0.5385], ["Ga", 0.999, 0.3329, 0.5389], ["N", 0.0, 0.5, 0.5257], ["N", 0.1667, 0.8333, 0.5257], ["N", 0.0, 0.0, 0.5257], ["N", 0.1667, 0.3333, 0.5257], ["N", 0.3333, 0.6667, 0.5257], ["N", 0.3333, 0.1667, 0.5257], ["N", 0.5, 0.5, 0.5257], ["N", 0.6667, 0.8333, 0.5257], ["N", 0.5, 0.0, 0.5257], ["N", 0.6667, 0.3333, 0.5257], ["N", 0.8333, 0.6667, 0.5257], ["N", 0.8333, 0.1667, 0.5257], ["Ga", 0.0, 0.5, 0.4842], ["Ga", 0.1667, 0.8333, 0.4842], ["Ga", 0.0, 0.0, 0.4842], ["Ga", 0.1667, 0.3333, 0.4842], ["Ga", 0.3333, 0.6667, 0.4842], ["Ga", 0.3333, 0.1667, 0.4842], ["Ga", 0.5, 0.5, 0.4842], ["Ga", 0.6667, 0.8333, 0.4842], ["Ga", 0.5, 0.0, 0.4842], ["Ga", 0.6667, 0.3333, 0.4842], ["Ga", 0.8333, 0.6667, 0.4842], ["Ga", 0.8333, 0.1667, 0.4842], ["N", 0.1667, 0.6667, 0.4706], ["N", 0.3333, 1.0, 0.4706], ["N", 0.1667, 0.1667, 0.4706], ["N", 0.3333, 0.5, 0.4706], ["N", 0.5, 0.8333, 0.4706], ["N", 0.5, 0.3333, 0.4706], ["N", 0.6667, 0.6667, 0.4706], ["N", 0.8333, 1.0, 0.4706], ["N", 0.6667, 0.1667, 0.4706], ["N", 0.8333, 0.5, 0.4706], ["N", 0.0, 0.8333, 0.4706], ["N", 1.0, 0.3333, 0.4706], ["Ga", 0.1667, 0.6667, 0.4292], ["Ga", 0.3333, 1.0, 0.4292], ["Ga", 0.1667, 0.1667, 0.4292], ["Ga", 0.3333, 0.5, 0.4292], ["Ga", 0.5, 0.8333, 0.4292], ["Ga", 0.5, 0.3333, 0.4292], ["Ga", 0.6667, 0.6667, 0.4292], ["Ga", 0.8333, 1.0, 0.4292], ["Ga", 0.6667, 0.1667, 0.4292], ["Ga", 0.8333, 0.5, 0.4292], ["Ga", 0.0, 0.8333, 0.4292], ["Ga", 1.0, 0.3333, 0.4292], ["N", 0.0, 0.5, 0.4156], ["N", 0.1667, 0.8333, 0.4156], ["N", 0.0, 0.0, 0.4156], ["N", 0.1667, 0.3333, 0.4156], ["N", 0.3333, 0.6667, 0.4156], ["N", 0.3333, 0.1667, 0.4156], ["N", 0.5, 0.5, 0.4156], ["N", 0.6667, 0.8333, 0.4156], ["N", 0.5, 0.0, 0.4156], ["N", 0.6667, 0.3333, 0.4156], ["N", 0.8333, 0.6667, 0.4156], ["N", 0.8333, 0.1667, 0.4156], ["Ga", 0.0, 0.5, 0.3742], ["Ga", 0.1667, 0.8333, 0.3742], ["Ga", 0.0, 0.0, 0.3742], ["Ga", 0.1667, 0.3333, 0.3742], ["Ga", 0.3333, 0.6667, 0.3742], ["Ga", 0.3333, 0.1667, 0.3742], ["Ga", 0.5, 0.5, 0.3742], ["Ga", 0.6667, 0.8333, 0.3742], ["Ga", 0.5, 0.0, 0.3742], ["Ga", 0.6667, 0.3333, 0.3742], ["Ga", 0.8333, 0.6667, 0.3742], ["Ga", 0.8333, 0.1667, 0.3742], ["N", 0.1667, 0.6667, 0.3606], ["N", 0.3333, 1.0, 0.3606], ["N", 0.1667, 0.1667, 0.3606], ["N", 0.3333, 0.5, 0.3606], ["N", 0.5, 0.8333, 0.3606], ["N", 0.5, 0.3333, 0.3606], ["N", 0.6667, 0.6667, 0.3606], ["N", 0.8333, 1.0, 0.3606], ["N", 0.6667, 0.1667, 0.3606], ["N", 0.8333, 0.5, 0.3606], ["N", 0.0, 0.8333, 0.3606], ["N", 1.0, 0.3333, 0.3606], ["H", 0.3333, 1.0, 0.339], ["H", 0.1667, 0.1667, 0.339], ["H", 0.3333, 0.5, 0.339], ["H", 0.5, 0.8333, 0.339], ["H", 0.6667, 0.6667, 0.339], ["H", 0.6667, 0.1667, 0.339], ["H", 0.8333, 0.5, 0.339], ["H", 0.0, 0.8333, 0.339], ["H", 1.0, 0.3333, 0.339], ["Ga", 0.0026, 0.5106, 0.0013], ["Ga", 0.1733, 0.8429, 0.0014], ["Ga", 0.0027, 0.0065, 0.0008], ["Ga", 0.1744, 0.3467, 0.9952], ["Ga", 0.3415, 0.678, 0.0041], ["Ga", 0.3365, 0.1756, 0.0005], ["Ga", 0.5055, 0.5095, 0.9961], ["Ga", 0.6722, 0.8411, 0.9989], ["Ga", 0.5072, 0.0061, 0.0022], ["Ga", 0.6677, 0.3422, 0.0023], ["Ga", 0.8348, 0.6705, 0.0015], ["Ga", 0.8387, 0.1818, 0.9988], ["N", 0.1698, 0.6746, 0.0141], ["N", 0.3401, 0.0093, 0.014], ["N", 0.1682, 0.1771, 0.0124], ["N", 0.3383, 0.5058, 0.0127], ["N", 0.5097, 0.8423, 0.0155], ["N", 0.5001, 0.3432, 0.0134], ["N", 0.6692, 0.6727, 0.0134], ["N", 0.8379, 0.0125, 0.0121], ["N", 0.673, 0.1761, 0.0143], ["N", 0.8368, 0.5063, 0.0147], ["N", 0.0027, 0.8385, 0.0137], ["N", 0.0074, 0.3438, 0.012], ["Ga", 0.1668, 0.6675, 0.0557], ["Ga", 0.3346, 0.0016, 0.0554], ["Ga", 0.1669, 0.1689, 0.0543], ["Ga", 0.3341, 0.4989, 0.0543], ["Ga", 0.5022, 0.8347, 0.0561], ["Ga", 0.4996, 0.3353, 0.0548], ["Ga", 0.6656, 0.6666, 0.0546], ["Ga", 0.8334, 0.0015, 0.0544], ["Ga", 0.6682, 0.1678, 0.0554], ["Ga", 0.8338, 0.5007, 0.0558], ["Ga", 0.0001, 0.8338, 0.0553], ["Ga", 0.0018, 0.3342, 0.0542], ["N", 0.0, 0.5, 0.0686], ["N", 0.1667, 0.8333, 0.0686], ["N", 0.0, 0.0, 0.0686], ["N", 0.1667, 0.3333, 0.0686], ["N", 0.3333, 0.6667, 0.0686], ["N", 0.3333, 0.1667, 0.0686], ["N", 0.5, 0.5, 0.0686], ["N", 0.6667, 0.8333, 0.0686], ["N", 0.5, 0.0, 0.0686], ["N", 0.6667, 0.3333, 0.0686], ["N", 0.8333, 0.6667, 0.0686], ["N", 0.8333, 0.1667, 0.0686], ["Ga", 0.0, 0.5, 0.11], ["Ga", 0.1667, 0.8333, 0.11], ["Ga", 0.0, 0.0, 0.11], ["Ga", 0.1667, 0.3333, 0.11], ["Ga", 0.3333, 0.6667, 0.11], ["Ga", 0.3333, 0.1667, 0.11], ["Ga", 0.5, 0.5, 0.11], ["Ga", 0.6667, 0.8333, 0.11], ["Ga", 0.5, 0.0, 0.11], ["Ga", 0.6667, 0.3333, 0.11], ["Ga", 0.8333, 0.6667, 0.11], ["Ga", 0.8333, 0.1667, 0.11], ["N", 0.1667, 0.6667, 0.1236], ["N", 0.3333, 1.0, 0.1236], ["N", 0.1667, 0.1667, 0.1236], ["N", 0.3333, 0.5, 0.1236], ["N", 0.5, 0.8333, 0.1236], ["N", 0.5, 0.3333, 0.1236], ["N", 0.6667, 0.6667, 0.1236], ["N", 0.8333, 1.0, 0.1236], ["N", 0.6667, 0.1667, 0.1236], ["N", 0.8333, 0.5, 0.1236], ["N", 0.0, 0.8333, 0.1236], ["N", 1.0, 0.3333, 0.1236], ["Ga", 0.1667, 0.6667, 0.165], ["Ga", 0.3333, 1.0, 0.165], ["Ga", 0.1667, 0.1667, 0.165], ["Ga", 0.3333, 0.5, 0.165], ["Ga", 0.5, 0.8333, 0.165], ["Ga", 0.5, 0.3333, 0.165], ["Ga", 0.6667, 0.6667, 0.165], ["Ga", 0.8333, 1.0, 0.165], ["Ga", 0.6667, 0.1667, 0.165], ["Ga", 0.8333, 0.5, 0.165], ["Ga", 0.0, 0.8333, 0.165], ["Ga", 1.0, 0.3333, 0.165], ["N", 0.0, 0.5, 0.1786], ["N", 0.1667, 0.8333, 0.1786], ["N", 0.0, 0.0, 0.1786], ["N", 0.1667, 0.3333, 0.1786], ["N", 0.3333, 0.6667, 0.1786], ["N", 0.3333, 0.1667, 0.1786], ["N", 0.5, 0.5, 0.1786], ["N", 0.6667, 0.8333, 0.1786], ["N", 0.5, 0.0, 0.1786], ["N", 0.6667, 0.3333, 0.1786], ["N", 0.8333, 0.6667, 0.1786], ["N", 0.8333, 0.1667, 0.1786], ["Ga", 0.0, 0.5, 0.22], ["Ga", 0.1667, 0.8333, 0.22], ["Ga", 0.0, 0.0, 0.22], ["Ga", 0.1667, 0.3333, 0.22], ["Ga", 0.3333, 0.6667, 0.22], ["Ga", 0.3333, 0.1667, 0.22], ["Ga", 0.5, 0.5, 0.22], ["Ga", 0.6667, 0.8333, 0.22], ["Ga", 0.5, 0.0, 0.22], ["Ga", 0.6667, 0.3333, 0.22], ["Ga", 0.8333, 0.6667, 0.22], ["Ga", 0.8333, 0.1667, 0.22], ["N", 0.1667, 0.6667, 0.2336], ["N", 0.3333, 1.0, 0.2336], ["N", 0.1667, 0.1667, 0.2336], ["N", 0.3333, 0.5, 0.2336], ["N", 0.5, 0.8333, 0.2336], ["N", 0.5, 0.3333, 0.2336], ["N", 0.6667, 0.6667, 0.2336], ["N", 0.8333, 1.0, 0.2336], ["N", 0.6667, 0.1667, 0.2336], ["N", 0.8333, 0.5, 0.2336], ["N", 0.0, 0.8333, 0.2336], ["N", 1.0, 0.3333, 0.2336], ["H", 0.3333, 1.0, 0.2552], ["H", 0.1667, 0.1667, 0.2552], ["H", 0.3333, 0.5, 0.2552], ["H", 0.5, 0.8333, 0.2552], ["H", 0.6667, 0.6667, 0.2552], ["H", 0.6667, 0.1667, 0.2552], ["H", 0.8333, 0.5, 0.2552], ["H", 0.0, 0.8333, 0.2552], ["H", 1.0, 0.3333, 0.2552], ["O", 0.9196, 0.098, 0.9187], ["Al", 0.4573, 0.3607, 0.6514], ["Al", 0.4119, 0.5457, 0.7495], ["Al", 0.8719, 0.7542, 0.8088], ["O", 0.7366, 0.9189, 0.8669], ["O", 0.9854, 0.6787, 0.8068], ["Mg", 0.487, 0.3104, 0.9393], ["Al", 0.3185, 0.9334, 0.7465], ["Al", 0.1676, 0.6663, 0.6465], ["N", 0.2901, 0.5374, 0.7214], ["O", 0.1082, 0.0142, 0.7485], ["N", 0.8855, 0.4562, 0.8537], ["O", 0.359, 0.1932, 0.6312], ["O", 0.1052, 0.4158, 0.6778], ["Al", 0.8788, 0.4934, 0.8143], ["Al", 0.2908, 0.5232, 0.815], ["Al", 0.7138, 0.4183, 0.6559], ["O", 0.0097, 0.9881, 0.9611], ["N", 0.6841, 0.84, 0.9587], ["Al", 0.4447, 0.4607, 0.8724], ["Al", 0.9952, 0.8363, 0.9021], ["O", 0.2747, 0.8639, 0.7805], ["Al", 0.865, 0.7142, 0.6891], ["N", 0.4312, 0.8617, 0.7367], ["N", 0.9314, 0.2962, 0.7278], ["N", 0.1801, 0.3919, 0.9543], ["Al", 0.1085, 0.3776, 0.7149], ["O", 0.6081, 0.858, 0.7915], ["Al", 0.6092, 0.0073, 0.7297], ["Al", 0.6933, 0.8229, 0.7641], ["O", 0.0142, 0.9348, 0.8093], ["Al", 0.2791, 0.277, 0.8192], ["Al", 0.7885, 0.3006, 0.7076], ["Al", 0.6847, 0.6789, 0.944], ["O", 0.8103, 0.6399, 0.9619], ["Al", 0.857, 0.9448, 0.9381], ["Al", 0.8638, 0.1194, 0.745], ["N", 0.7408, 0.9413, 0.731], ["O", 0.5514, 0.0123, 0.9639], ["Mg", 0.2033, 0.7185, 0.9402], ["O", 0.3629, 0.7096, 0.9654], ["Mg", 0.4094, 0.7826, 0.7811], ["O", 0.2141, 0.8838, 0.8362], ["N", 0.1426, 0.3378, 0.8217], ["Al", 0.6986, 0.6951, 0.6439], ["O", 0.2516, 0.1943, 0.7853], ["O", 0.8176, 0.1547, 0.8235], ["Al", 0.799, 0.0755, 0.8907], ["O", 0.385, 0.1205, 0.736], ["N", 0.5189, 0.0023, 0.6388], ["O", 0.8281, 0.3394, 0.6711], ["Al", 0.171, 0.7608, 0.808], ["N", 0.9596, 0.1316, 0.7758], ["Al", 0.542, 0.8003, 0.8854], ["Al", 0.4832, 0.1563, 0.7028], ["N", 0.2574, 0.4166, 0.8828], ["Al", 0.0651, 0.058, 0.7815], ["O", 0.0342, 0.7052, 0.9162], ["Al", 0.8912, 0.5777, 0.9386], ["Al", 0.2364, 0.5629, 0.8929], ["O", 0.857, 0.7944, 0.6241], ["Mg", 0.7551, 0.569, 0.7545], ["Al", 0.3614, 0.5619, 0.9458], ["O", 0.1709, 0.821, 0.6365], ["O", 0.5024, 0.7841, 0.6865], ["O", 0.0607, 0.475, 0.9099], ["Al", 0.2568, 0.472, 0.6537], ["O", 0.019, 0.5111, 0.6327], ["N", 0.6118, 0.9602, 0.9098], ["O", 0.3691, 0.5798, 0.7816], ["O", 0.3386, 0.0249, 0.6812], ["O", 0.7356, 0.6956, 0.8347], ["O", 0.8744, 0.7112, 0.7264], ["Al", 0.0987, 0.9552, 0.8424], ["O", 0.8329, 0.5838, 0.6667], ["Mg", 0.6705, 0.9555, 0.8279], ["N", 0.5404, 0.2851, 0.6739], ["O", 0.1524, 0.0058, 0.9121], ["O", 0.3146, 0.166, 0.9611], ["O", 0.1876, 0.8633, 0.962], ["Al", 0.6151, 0.5132, 0.829], ["O", 0.0303, 0.8696, 0.6877], ["N", 0.9643, 0.8317, 0.8655], ["N", 0.3765, 0.4357, 0.6705], ["O", 0.2586, 0.6687, 0.8174], ["Al", 0.035, 0.8682, 0.7268], ["O", 0.5994, 0.4269, 0.8642], ["O", 0.7181, 0.489, 0.8032], ["O", 0.6778, 0.2899, 0.6294], ["Al", 0.3416, 0.4031, 0.7064], ["O", 0.7244, 0.7417, 0.6811], ["Al", 0.719, 0.375, 0.8775], ["O", 0.2186, 0.7194, 0.6827], ["O", 0.5535, 0.1857, 0.9211], ["Al", 0.3086, 0.842, 0.8604], ["O", 0.62, 0.7965, 0.6326], ["Al", 0.8483, 0.2674, 0.8516], ["Al", 0.3446, 0.7204, 0.7089], ["Al", 0.5452, 0.0711, 0.8942], ["Al", 0.8287, 0.3256, 0.7592], ["Mg", 0.1958, 0.2796, 0.9188], ["Al", 0.9789, 0.3469, 0.6496], ["Al", 0.6592, 0.1866, 0.9489], ["O", 0.7078, 0.1387, 0.7564], ["Al", 0.0115, 0.3828, 0.9437], ["Al", 0.1874, 0.8637, 0.6843], ["N", 0.3843, 0.6894, 0.9151], ["N", 0.206, 0.1471, 0.8525], ["Al", 0.431, 0.1066, 0.6502], ["O", 0.1774, 0.843, 0.7237], ["N", 0.322, 0.6527, 0.6366], ["O", 0.5822, 0.6772, 0.7387], ["N", 0.6036, 0.508, 0.6315], ["Al", 0.2905, 0.1173, 0.8854], ["O", 0.1823, 0.6739, 0.875], ["O", 0.4722, 0.854, 0.8567], ["Al", 0.9948, 0.5655, 0.8856], ["O", 0.1311, 0.3408, 0.631], ["Al", 0.6907, 0.1603, 0.6549], ["O", 0.6517, 0.3298, 0.964], ["O", 0.7594, 0.4027, 0.7354], ["N", 0.9246, 0.3943, 0.7911], ["O", 0.3722, 0.2795, 0.9036], ["N", 0.7009, 0.1948, 0.8755], ["O", 0.792, 0.7476, 0.7764], ["Al", 0.7718, 0.7743, 0.8709], ["Al", 0.2766, 0.2012, 0.7458], ["N", 0.5068, 0.524, 0.9544], ["O", 0.8144, 0.4769, 0.908], ["Al", 0.1748, 0.0066, 0.9493], ["O", 0.4204, 0.3907, 0.7399], ["O", 0.5704, 0.6507, 0.88], ["O", 0.3671, 0.0051, 0.8818], ["O", 0.0016, 0.5311, 0.9601], ["Al", 0.6438, 0.7901, 0.7072], ["Al", 0.1263, 0.2773, 0.8591], ["Al", 0.968, 0.258, 0.8013], ["N", 0.6338, 0.1241, 0.6989], ["Al", 0.535, 0.8618, 0.9429], ["O", 0.8432, 0.2398, 0.9582], ["O", 0.9559, 0.2181, 0.8714], ["N", 0.4243, 0.456, 0.8305], ["Al", 0.4861, 0.8155, 0.6494], ["N", 0.8158, 0.7874, 0.915], ["O", 0.8431, 0.1777, 0.6356], ["O", 0.1825, 0.2562, 0.7194]]}, "structure_after_r2scan": {"lattice_angstrom": [[9.567, 5.524, 0.0], [-9.567, 5.524, 0.0], [0.0, 0.0, 47.218]], "sites_fractional": [["Ga", 0.997, 0.4972, 0.5932], ["Ga", 0.1681, 0.8282, 0.5955], ["Ga", 0.9894, 0.9819, 0.5915], ["Ga", 0.1586, 0.3272, 0.5934], ["Ga", 0.3301, 0.6533, 0.596], ["Ga", 0.3305, 0.1619, 0.5919], ["Ga", 0.5128, 0.4933, 0.5953], ["Ga", 0.6598, 0.8223, 0.5945], ["Ga", 0.5016, 0.9941, 0.5967], ["Ga", 0.664, 0.3245, 0.5925], ["Ga", 0.8327, 0.6707, 0.5943], ["Ga", 0.8299, 0.1619, 0.5953], ["N", 0.167, 0.6611, 0.5808], ["N", 0.3342, 0.9947, 0.5816], ["N", 0.1576, 0.1569, 0.5816], ["N", 0.3359, 0.4896, 0.5819], ["N", 0.4941, 0.8255, 0.5814], ["N", 0.4983, 0.3243, 0.579], ["N", 0.6643, 0.6634, 0.5788], ["N", 0.8283, 0.9933, 0.5822], ["N", 0.6648, 0.156, 0.5798], ["N", 0.8306, 0.5001, 0.5815], ["N", 0.0063, 0.829, 0.5793], ["N", 0.9921, 0.3281, 0.5799], ["Ga", 0.1674, 0.6664, 0.5396], ["Ga", 0.3341, 0.9986, 0.5399], ["Ga", 0.1658, 0.166, 0.5392], ["Ga", 0.335, 0.4997, 0.5402], ["Ga", 0.4986, 0.8325, 0.5401], ["Ga", 0.5003, 0.3335, 0.5386], ["Ga", 0.6659, 0.6662, 0.5388], ["Ga", 0.8316, 0.9993, 0.5395], ["Ga", 0.6659, 0.1644, 0.5392], ["Ga", 0.8331, 0.5007, 0.5396], ["Ga", 0.0013, 0.8321, 0.5386], ["Ga", 0.9984, 0.3327, 0.539], ["N", 0.0, 0.5, 0.5257], ["N", 0.1667, 0.8333, 0.5257], ["N", 0.0, 0.0, 0.5257], ["N", 0.1667, 0.3333, 0.5257], ["N", 0.3333, 0.6667, 0.5257], ["N", 0.3333, 0.1667, 0.5257], ["N", 0.5, 0.5, 0.5257], ["N", 0.6667, 0.8333, 0.5257], ["N", 0.5, 0.0, 0.5257], ["N", 0.6667, 0.3333, 0.5257], ["N", 0.8333, 0.6667, 0.5257], ["N", 0.8333, 0.1667, 0.5257], ["Ga", 0.0, 0.5, 0.4842], ["Ga", 0.1667, 0.8333, 0.4842], ["Ga", 0.0, 0.0, 0.4842], ["Ga", 0.1667, 0.3333, 0.4842], ["Ga", 0.3333, 0.6667, 0.4842], ["Ga", 0.3333, 0.1667, 0.4842], ["Ga", 0.5, 0.5, 0.4842], ["Ga", 0.6667, 0.8333, 0.4842], ["Ga", 0.5, 0.0, 0.4842], ["Ga", 0.6667, 0.3333, 0.4842], ["Ga", 0.8333, 0.6667, 0.4842], ["Ga", 0.8333, 0.1667, 0.4842], ["N", 0.1667, 0.6667, 0.4706], ["N", 0.3333, 1.0, 0.4706], ["N", 0.1667, 0.1667, 0.4706], ["N", 0.3333, 0.5, 0.4706], ["N", 0.5, 0.8333, 0.4706], ["N", 0.5, 0.3333, 0.4706], ["N", 0.6667, 0.6667, 0.4706], ["N", 0.8333, 1.0, 0.4706], ["N", 0.6667, 0.1667, 0.4706], ["N", 0.8333, 0.5, 0.4706], ["N", 0.0, 0.8333, 0.4706], ["N", 1.0, 0.3333, 0.4706], ["Ga", 0.1667, 0.6667, 0.4292], ["Ga", 0.3333, 1.0, 0.4292], ["Ga", 0.1667, 0.1667, 0.4292], ["Ga", 0.3333, 0.5, 0.4292], ["Ga", 0.5, 0.8333, 0.4292], ["Ga", 0.5, 0.3333, 0.4292], ["Ga", 0.6667, 0.6667, 0.4292], ["Ga", 0.8333, 1.0, 0.4292], ["Ga", 0.6667, 0.1667, 0.4292], ["Ga", 0.8333, 0.5, 0.4292], ["Ga", 0.0, 0.8333, 0.4292], ["Ga", 1.0, 0.3333, 0.4292], ["N", 0.0, 0.5, 0.4156], ["N", 0.1667, 0.8333, 0.4156], ["N", 0.0, 0.0, 0.4156], ["N", 0.1667, 0.3333, 0.4156], ["N", 0.3333, 0.6667, 0.4156], ["N", 0.3333, 0.1667, 0.4156], ["N", 0.5, 0.5, 0.4156], ["N", 0.6667, 0.8333, 0.4156], ["N", 0.5, 0.0, 0.4156], ["N", 0.6667, 0.3333, 0.4156], ["N", 0.8333, 0.6667, 0.4156], ["N", 0.8333, 0.1667, 0.4156], ["Ga", 0.0, 0.5, 0.3742], ["Ga", 0.1667, 0.8333, 0.3742], ["Ga", 0.0, 0.0, 0.3742], ["Ga", 0.1667, 0.3333, 0.3742], ["Ga", 0.3333, 0.6667, 0.3742], ["Ga", 0.3333, 0.1667, 0.3742], ["Ga", 0.5, 0.5, 0.3742], ["Ga", 0.6667, 0.8333, 0.3742], ["Ga", 0.5, 0.0, 0.3742], ["Ga", 0.6667, 0.3333, 0.3742], ["Ga", 0.8333, 0.6667, 0.3742], ["Ga", 0.8333, 0.1667, 0.3742], ["N", 0.1667, 0.6667, 0.3606], ["N", 0.3333, 1.0, 0.3606], ["N", 0.1667, 0.1667, 0.3606], ["N", 0.3333, 0.5, 0.3606], ["N", 0.5, 0.8333, 0.3606], ["N", 0.5, 0.3333, 0.3606], ["N", 0.6667, 0.6667, 0.3606], ["N", 0.8333, 1.0, 0.3606], ["N", 0.6667, 0.1667, 0.3606], ["N", 0.8333, 0.5, 0.3606], ["N", 0.0, 0.8333, 0.3606], ["N", 1.0, 0.3333, 0.3606], ["H", 0.3333, 1.0, 0.339], ["H", 0.1667, 0.1667, 0.339], ["H", 0.3333, 0.5, 0.339], ["H", 0.5, 0.8333, 0.339], ["H", 0.6667, 0.6667, 0.339], ["H", 0.6667, 0.1667, 0.339], ["H", 0.8333, 0.5, 0.339], ["H", 0.0, 0.8333, 0.339], ["H", 1.0, 0.3333, 0.339], ["Ga", 0.0003, 0.5075, 0.0007], ["Ga", 0.1716, 0.839, 0.0004], ["Ga", 0.0007, 0.0044, 0.0007], ["Ga", 0.1707, 0.3443, 0.9951], ["Ga", 0.3419, 0.6775, 0.0031], ["Ga", 0.3328, 0.1723, 0.0001], ["Ga", 0.5014, 0.5064, 0.9956], ["Ga", 0.672, 0.838, 0.0], ["Ga", 0.5063, 0.006, 0.0034], ["Ga", 0.6651, 0.341, 0.0022], ["Ga", 0.8326, 0.6678, 0.0013], ["Ga", 0.8351, 0.1793, 0.9991], ["N", 0.1692, 0.6721, 0.0135], ["N", 0.337, 0.0064, 0.0138], ["N", 0.166, 0.175, 0.0125], ["N", 0.3358, 0.5047, 0.0125], ["N", 0.5083, 0.841, 0.0158], ["N", 0.4966, 0.3402, 0.0133], ["N", 0.6669, 0.6684, 0.0137], ["N", 0.8369, 0.0113, 0.0126], ["N", 0.6716, 0.1763, 0.015], ["N", 0.8354, 0.5043, 0.0147], ["N", 0.0017, 0.8361, 0.0135], ["N", 0.0046, 0.3416, 0.0123], ["Ga", 0.1667, 0.6673, 0.0552], ["Ga", 0.3336, 0.0012, 0.0552], ["Ga", 0.1666, 0.1689, 0.0542], ["Ga", 0.3338, 0.499, 0.054], ["Ga", 0.5016, 0.8341, 0.0561], ["Ga", 0.4989, 0.3349, 0.0546], ["Ga", 0.6654, 0.6657, 0.0546], ["Ga", 0.8335, 0.0017, 0.0545], ["Ga", 0.6682, 0.1682, 0.0557], ["Ga", 0.8337, 0.5005, 0.0556], ["Ga", 0.9999, 0.8334, 0.055], ["Ga", 0.0015, 0.3341, 0.0541], ["N", 0.0, 0.5, 0.0686], ["N", 0.1667, 0.8333, 0.0686], ["N", 0.0, 0.0, 0.0686], ["N", 0.1667, 0.3333, 0.0686], ["N", 0.3333, 0.6667, 0.0686], ["N", 0.3333, 0.1667, 0.0686], ["N", 0.5, 0.5, 0.0686], ["N", 0.6667, 0.8333, 0.0686], ["N", 0.5, 0.0, 0.0686], ["N", 0.6667, 0.3333, 0.0686], ["N", 0.8333, 0.6667, 0.0686], ["N", 0.8333, 0.1667, 0.0686], ["Ga", 0.0, 0.5, 0.11], ["Ga", 0.1667, 0.8333, 0.11], ["Ga", 0.0, 0.0, 0.11], ["Ga", 0.1667, 0.3333, 0.11], ["Ga", 0.3333, 0.6667, 0.11], ["Ga", 0.3333, 0.1667, 0.11], ["Ga", 0.5, 0.5, 0.11], ["Ga", 0.6667, 0.8333, 0.11], ["Ga", 0.5, 0.0, 0.11], ["Ga", 0.6667, 0.3333, 0.11], ["Ga", 0.8333, 0.6667, 0.11], ["Ga", 0.8333, 0.1667, 0.11], ["N", 0.1667, 0.6667, 0.1236], ["N", 0.3333, 1.0, 0.1236], ["N", 0.1667, 0.1667, 0.1236], ["N", 0.3333, 0.5, 0.1236], ["N", 0.5, 0.8333, 0.1236], ["N", 0.5, 0.3333, 0.1236], ["N", 0.6667, 0.6667, 0.1236], ["N", 0.8333, 1.0, 0.1236], ["N", 0.6667, 0.1667, 0.1236], ["N", 0.8333, 0.5, 0.1236], ["N", 0.0, 0.8333, 0.1236], ["N", 1.0, 0.3333, 0.1236], ["Ga", 0.1667, 0.6667, 0.165], ["Ga", 0.3333, 1.0, 0.165], ["Ga", 0.1667, 0.1667, 0.165], ["Ga", 0.3333, 0.5, 0.165], ["Ga", 0.5, 0.8333, 0.165], ["Ga", 0.5, 0.3333, 0.165], ["Ga", 0.6667, 0.6667, 0.165], ["Ga", 0.8333, 1.0, 0.165], ["Ga", 0.6667, 0.1667, 0.165], ["Ga", 0.8333, 0.5, 0.165], ["Ga", 0.0, 0.8333, 0.165], ["Ga", 1.0, 0.3333, 0.165], ["N", 0.0, 0.5, 0.1786], ["N", 0.1667, 0.8333, 0.1786], ["N", 0.0, 0.0, 0.1786], ["N", 0.1667, 0.3333, 0.1786], ["N", 0.3333, 0.6667, 0.1786], ["N", 0.3333, 0.1667, 0.1786], ["N", 0.5, 0.5, 0.1786], ["N", 0.6667, 0.8333, 0.1786], ["N", 0.5, 0.0, 0.1786], ["N", 0.6667, 0.3333, 0.1786], ["N", 0.8333, 0.6667, 0.1786], ["N", 0.8333, 0.1667, 0.1786], ["Ga", 0.0, 0.5, 0.22], ["Ga", 0.1667, 0.8333, 0.22], ["Ga", 0.0, 0.0, 0.22], ["Ga", 0.1667, 0.3333, 0.22], ["Ga", 0.3333, 0.6667, 0.22], ["Ga", 0.3333, 0.1667, 0.22], ["Ga", 0.5, 0.5, 0.22], ["Ga", 0.6667, 0.8333, 0.22], ["Ga", 0.5, 0.0, 0.22], ["Ga", 0.6667, 0.3333, 0.22], ["Ga", 0.8333, 0.6667, 0.22], ["Ga", 0.8333, 0.1667, 0.22], ["N", 0.1667, 0.6667, 0.2336], ["N", 0.3333, 1.0, 0.2336], ["N", 0.1667, 0.1667, 0.2336], ["N", 0.3333, 0.5, 0.2336], ["N", 0.5, 0.8333, 0.2336], ["N", 0.5, 0.3333, 0.2336], ["N", 0.6667, 0.6667, 0.2336], ["N", 0.8333, 1.0, 0.2336], ["N", 0.6667, 0.1667, 0.2336], ["N", 0.8333, 0.5, 0.2336], ["N", 0.0, 0.8333, 0.2336], ["N", 1.0, 0.3333, 0.2336], ["H", 0.3333, 1.0, 0.2552], ["H", 0.1667, 0.1667, 0.2552], ["H", 0.3333, 0.5, 0.2552], ["H", 0.5, 0.8333, 0.2552], ["H", 0.6667, 0.6667, 0.2552], ["H", 0.6667, 0.1667, 0.2552], ["H", 0.8333, 0.5, 0.2552], ["H", 0.0, 0.8333, 0.2552], ["H", 1.0, 0.3333, 0.2552], ["O", 0.8972, 0.0849, 0.92], ["Al", 0.4425, 0.3423, 0.6519], ["Al", 0.3956, 0.5246, 0.7501], ["Al", 0.8542, 0.7343, 0.8107], ["O", 0.7156, 0.8971, 0.8678], ["O", 0.965, 0.6551, 0.8082], ["Mg", 0.4774, 0.3002, 0.9387], ["Al", 0.3028, 0.9134, 0.7484], ["Al", 0.1604, 0.6603, 0.6467], ["N", 0.2747, 0.5176, 0.7216], ["O", 0.0891, 0.9952, 0.7493], ["N", 0.862, 0.4303, 0.8544], ["O", 0.3475, 0.1763, 0.631], ["O", 0.0907, 0.3999, 0.6784], ["Al", 0.8574, 0.4686, 0.8149], ["Al", 0.2707, 0.4966, 0.8154], ["Al", 0.6993, 0.4005, 0.6574], ["O", 0.0046, 0.9814, 0.9613], ["N", 0.6833, 0.8329, 0.9603], ["Al", 0.4234, 0.4357, 0.873], ["Al", 0.9788, 0.8195, 0.9018], ["O", 0.257, 0.8422, 0.782], ["Al", 0.8473, 0.6933, 0.691], ["N", 0.4143, 0.843, 0.7373], ["N", 0.9152, 0.2758, 0.7287], ["N", 0.1716, 0.3852, 0.9545], ["Al", 0.092, 0.3586, 0.7156], ["O", 0.588, 0.8361, 0.7925], ["Al", 0.5931, 0.9875, 0.7306], ["Al", 0.677, 0.8039, 0.7654], ["O", 0.9981, 0.9136, 0.8099], ["Al", 0.2624, 0.2544, 0.8198], ["Al", 0.7721, 0.2797, 0.7088], ["Al", 0.6764, 0.6693, 0.9443], ["O", 0.8024, 0.6304, 0.9622], ["Al", 0.85, 0.9341, 0.9385], ["Al", 0.847, 0.0989, 0.7459], ["N", 0.7246, 0.9215, 0.7318], ["O", 0.5556, 0.0142, 0.9657], ["Mg", 0.2037, 0.7163, 0.9362], ["O", 0.3742, 0.7139, 0.9645], ["Mg", 0.3888, 0.7562, 0.7825], ["O", 0.1968, 0.8609, 0.8369], ["N", 0.123, 0.3114, 0.8219], ["Al", 0.6857, 0.6783, 0.6452], ["O", 0.2342, 0.1733, 0.7857], ["O", 0.7924, 0.1336, 0.824], ["Al", 0.7766, 0.0527, 0.8912], ["O", 0.367, 0.0991, 0.7366], ["N", 0.5089, 0.9908, 0.6388], ["O", 0.8136, 0.323, 0.6723], ["Al", 0.1511, 0.7353, 0.8091], ["N", 0.9367, 0.1058, 0.7772], ["Al", 0.5096, 0.7691, 0.8876], ["Al", 0.4686, 0.137, 0.7037], ["N", 0.2341, 0.3891, 0.8823], ["Al", 0.0471, 0.038, 0.7825], ["O", 0.0189, 0.6893, 0.9159], ["Al", 0.8795, 0.5641, 0.9387], ["Al", 0.204, 0.5301, 0.8914], ["O", 0.8437, 0.772, 0.626], ["Mg", 0.7355, 0.5447, 0.757], ["Al", 0.3509, 0.5542, 0.9445], ["O", 0.1693, 0.8142, 0.6347], ["O", 0.4879, 0.7667, 0.6873], ["O", 0.0323, 0.4471, 0.909], ["Al", 0.2442, 0.459, 0.6547], ["O", 0.0104, 0.5039, 0.6332], ["N", 0.5857, 0.9313, 0.9113], ["O", 0.3512, 0.5545, 0.7823], ["O", 0.3215, 0.0056, 0.6824], ["O", 0.7139, 0.6703, 0.8359], ["O", 0.8546, 0.6872, 0.7282], ["Al", 0.0824, 0.9327, 0.8428], ["O", 0.8156, 0.5651, 0.6681], ["Mg", 0.6495, 0.9331, 0.8291], ["N", 0.5247, 0.2628, 0.6738], ["O", 0.1358, 0.9906, 0.912], ["O", 0.3052, 0.157, 0.9609], ["O", 0.1844, 0.8549, 0.9609], ["Al", 0.5949, 0.4879, 0.8297], ["O", 0.0137, 0.8477, 0.6898], ["N", 0.9439, 0.8087, 0.8653], ["N", 0.3588, 0.4138, 0.6711], ["O", 0.2381, 0.6419, 0.8175], ["Al", 0.014, 0.8447, 0.7293], ["O", 0.5785, 0.4002, 0.8646], ["O", 0.6964, 0.463, 0.8035], ["O", 0.675, 0.2844, 0.6294], ["Al", 0.3238, 0.382, 0.707], ["O", 0.7092, 0.7236, 0.6823], ["Al", 0.6986, 0.3505, 0.8785], ["O", 0.2053, 0.7062, 0.6833], ["O", 0.5395, 0.169, 0.9223], ["Al", 0.2875, 0.8185, 0.8617], ["O", 0.612, 0.7858, 0.6333], ["Al", 0.8285, 0.2435, 0.8528], ["Al", 0.3304, 0.7016, 0.7099], ["Al", 0.5261, 0.0483, 0.8961], ["Al", 0.8123, 0.3056, 0.7601], ["Mg", 0.1858, 0.268, 0.9192], ["Al", 0.9664, 0.3375, 0.6503], ["Al", 0.6541, 0.184, 0.9493], ["O", 0.6912, 0.1196, 0.7567], ["Al", 0.0007, 0.3719, 0.9436], ["Al", 0.1727, 0.8464, 0.6886], ["N", 0.3451, 0.6566, 0.9135], ["N", 0.1899, 0.124, 0.8528], ["Al", 0.4101, 0.0831, 0.651], ["O", 0.1576, 0.82, 0.7265], ["N", 0.3134, 0.642, 0.637], ["O", 0.5649, 0.658, 0.7397], ["N", 0.5863, 0.4925, 0.6322], ["Al", 0.2751, 0.0996, 0.8855], ["O", 0.1547, 0.6474, 0.8743], ["O", 0.4484, 0.8265, 0.8581], ["Al", 0.9704, 0.5441, 0.8854], ["O", 0.1214, 0.3339, 0.6308], ["Al", 0.6778, 0.1482, 0.6555], ["O", 0.6445, 0.3258, 0.964], ["O", 0.7415, 0.3811, 0.7363], ["N", 0.909, 0.3744, 0.7916], ["O", 0.3592, 0.2632, 0.9036], ["N", 0.6844, 0.1703, 0.8777], ["O", 0.7733, 0.7266, 0.7782], ["Al", 0.7509, 0.754, 0.8717], ["Al", 0.2586, 0.1806, 0.7465], ["N", 0.4976, 0.5171, 0.954], ["O", 0.7948, 0.4605, 0.9086], ["Al", 0.1666, 0.9964, 0.9488], ["O", 0.403, 0.3694, 0.7402], ["O", 0.5493, 0.6267, 0.8822], ["O", 0.3481, 0.9828, 0.8835], ["O", 0.9926, 0.5209, 0.9601], ["Al", 0.6273, 0.77, 0.7084], ["Al", 0.1047, 0.2479, 0.859], ["Al", 0.9463, 0.2342, 0.8021], ["N", 0.6183, 0.1038, 0.6993], ["Al", 0.5408, 0.8643, 0.9471], ["O", 0.8353, 0.2343, 0.9592], ["O", 0.9349, 0.1888, 0.8711], ["N", 0.4051, 0.4328, 0.8312], ["Al", 0.4775, 0.8037, 0.6503], ["N", 0.8037, 0.7763, 0.9155], ["O", 0.8335, 0.1693, 0.6356], ["O", 0.1646, 0.2362, 0.7199]]}, "definitions": "The barrier for holes is the channel's valence edge less the insulator's, and that for electrons is the insulator's conduction edge less the channel's. By our own rule, the glass's valence edge passes over one filled level for every 20 anions, which in oxides usually puts it 0.2 to 0.7 eV under the highest, and with nitrogen can put it further. Its conduction edge passes over up to as many empty levels that are spread over fewer than ten atoms.", "run_times": ["r²SCAN and HSE06 on the channel's crystal (4 atoms): 11 s on 16 vCPUs (Intel Xeon).", "melt, quench and vibrations of the glass with PET-MAD, 6 runs (131 atoms): 2,316 to 3,597 s each on 4 vCPUs (AMD EPYC).", "r²SCAN relaxation of the glass in the DFT code, 6 runs (131 atoms): 83 to 249 s each on 16 vCPUs (AMD EPYC, Intel Xeon).", "levels of the glass in the DFT code, once with HSE06 and twice with dielectric-dependent PBE0, 6 runs (131 atoms): 194 to 344 s each on 16 vCPUs (AMD EPYC, Intel Xeon).", "melt and quench of the insulator on the channel with PET-MAD, 10 runs (314 atoms): 769 to 3,253 s each on 16 vCPUs (AMD EPYC, Intel Xeon).", "r²SCAN relaxation of the stack in the DFT code, 10 runs (404 atoms): 302 to 786 s each on 16 vCPUs (AMD EPYC, Intel Xeon)."]}